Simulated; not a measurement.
{"formula": "Zr2CrB6", "space_group": "P6/mmm", "property": "electric field gradients and quadrupole couplings", "method": {"name": "r²SCAN", "program": "dft", "known_error": "In our tests on 74 crystals, none a known magnet or with a U, 83 quadrupole couplings lay typically 10% from the measured ones, but small ones can be far off, and in four salts with nearly degenerate d orbitals Fe's Mössbauer splittings were mostly 1.6 to 3 times too large."}, "notes": ["The gradients are for atoms at rest. Vzz is the tensor's principal value of largest size. A coupling is the size of eQVzz/h, for the isotope's tabulated quadrupole moment Q (Stone, IAEA, INDC(NDS)-0833, 2021).", "The gradients are those of the magnetic state, whose order, uneven filling of the orbitals or slight distortion can give a site a gradient or an asymmetry that the structure's symmetry forbids. Where it makes a site's atoms differ, the largest is given. An NQR line leaves out the hyperfine field of that order, which would split it.", "The remaining notes are on the crystal's structure and ground state.", "r²SCAN puts the magnetic metals Cr, Fe and Co too low in energy beside many of their compounds, so one that has been made can seem unstable, most of all where that element is among its competing phases.", "r²SCAN can give a metal moments that are too large, or that the real one lacks, and can choose the wrong order."], "caution": "Some of these results are doubtful; see the notes after them.", "values": {"sites": {"Zr": {"Vzz_1e21_V_per_m2": 3.89, "asymmetry": 0.0, "isotope": "91Zr", "quadrupole_coupling_size_MHz": 16.5, "highest_NQR_line_MHz": 4.96}, "Cr": {"Vzz_1e21_V_per_m2": 2.76, "asymmetry": 0.0, "isotope": "53Cr", "quadrupole_coupling_size_MHz": 10.0, "highest_NQR_line_MHz": 5.0}, "B": {"Vzz_1e21_V_per_m2": -0.58, "asymmetry": 0.15, "Vzz_axis": "at right angles to c", "isotope": "11B", "quadrupole_coupling_size_MHz": 0.571, "highest_NQR_line_MHz": 0.287}}}, "structure": {"cell": {"a": 5.383, "c": 3.444}, "sites": [["Zr", "2c", "1/3", "2/3", 0], ["Cr", "1a", 0, 0, 0], ["B", "6k", 0.3276, 0, 0.5]], "relaxed_in": "r²SCAN", "starting_structure": "a guess, made by putting other elements into a known structure and scaling its cell"}, "ground_state": {"method": "r²SCAN", "program": "dft", "energy_above_hull_meV_per_atom": 81, "magnetic_order": "ferromagnetic"}, "notes_on_the_results": {"notes": ["By Löwdin's projections, B's p orbital along the axis of Vzz holds 0.88 electrons, and the two across it 0.86 each on average. These counts move charge from anions to cations, so they compare only between sites with like neighbours, and to about 0.03 electron. In our tests an imbalance of under 0.2 electron followed the gradient poorly.", "At Zr and Cr, a coarser mesh of k-points may change the gradient by up to a quarter, or by 0.04 × 10²¹ V/m² where it is small."]}, "run_times": {"this_property": ["r²SCAN single point with electric field gradients, 2 runs (9 atoms, spin-polarised): 19 s (2,736 k-points) and 30 s (5,400 k-points) on 16 vCPUs (AMD EPYC).", "r²SCAN single point (9 atoms, 1,134 k-points, spin-polarised): 42 s on 4 vCPUs (AMD EPYC).", "Together these used 16 vCPU-minutes."]}}